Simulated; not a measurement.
{"formula": "La3Ni2Ga3", "space_group": "C2/m", "property": "plasma frequency and Fermi velocity", "method": {"name": "r²SCAN", "program": "The DFT code and BoltzTraP2 26.3.1", "known_error": "In our tests on 28 metals, its plasma frequencies missed the measured ones by 13% in the median and were mostly too high, most of all in the magnets Fe and FeSn, at 1.7 and 2.6 times the measured."}, "notes": ["BoltzTraP2 interpolated the bands from 2482 irreducible k-points. The sums over the Fermi surface are at 300 K, without spin–orbit coupling. The plasma frequency is Drude's, unscreened. All electrons are taken to have one mean free path λ, which isn't calculated. Correlations that make electrons heavier are left out."], "structure": {"cell": {"a": 16.641, "b": 4.234, "c": 5.14, "beta": 100.08}, "sites": [["La", "2a", 0, 0, 0], ["La", "4i", 0.156, 0, 0.5726], ["Ni", "4i", 0.2196, 0, 0.0884], ["Ga", "2d", 0, 0.5, 0.5], ["Ga", "4i", 0.3513, 0, 0.9301]], "relaxed_in": "r²SCAN", "starting_structure": "a calculated one from the Alexandria database"}, "values": {"plasma_frequency_eV": 2.21, "rms_fermi_velocity_1e5_m_per_s": 2.49, "resistivity_times_mean_free_path_1e-16_ohm_m2": 27.9, "lowest_plasma_frequency_eV": 2.01, "highest_plasma_frequency_eV": 2.33, "resistivity_times_mean_free_path_along_best_axis_1e-16_ohm_m2": 26.1, "resistivity_times_mean_free_path_along_worst_axis_1e-16_ohm_m2": 32.0}, "ground_state": {"method": "r²SCAN", "program": "dft", "energy_above_hull_meV_per_atom": 45, "magnetic_order": "none"}, "notes_on_the_results": {"notes": ["The plasma frequency is 2.33 eV along b, 2.27 at 26° from c and 2.01 at 18° from [101], with a root mean square of 2.21. On their own k-mesh, these sums have 0.67 states per eV and atom at the Fermi level.", "The resistivity times λ is 26.1 × 10⁻¹⁶ Ω m² at 28° from c, 26.4 along b and 32.0 at 21° from [101], with a harmonic mean of 27.9."]}, "run_times": {"this_property": ["r²SCAN single point with band energies, 8 runs (8 atoms, 280 k-points): from 13 s (bands at 128 k-points) to 40 s (bands at 1,241 k-points) on 16 vCPUs (AMD EPYC), summing to 3.1 min.", "BoltzTraP2, band interpolation and Boltzmann transport, 4 runs (8 atoms, 7 bands): from 3 s (128 irreducible k-points) to 28 s (2,482 irreducible k-points) on 4 vCPUs (AMD EPYC), summing to 41 s.", "Together these used 52 vCPU-minutes."]}}